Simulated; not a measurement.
{"formula": "MgV2Cl6", "space_group": "C2/m", "property": "magnetic ground state among collinear orders", "method": {"name": "r²SCAN+U+rVV10 (U = 1 eV on V)", "program": "dft", "known_error": "On oxides and halides with a U in our tests, it told rightly whether a magnet has a net moment or is an antiferromagnet in 158 of 184, missed measured ordered moments by 0.3 μB on average, and gave an order to 10 of 11 that really have none. Its competing phases and elements may have used any of our builds. Put on one zero, their energies agreed within 0.13 meV per atom in nine of ten, but about one magnetic run in fifty ended in another state."}, "notes": ["The moments are spins alone, and a site's is that within a sphere whose radius is about 0.4 of its atom's shortest bond.", "In our tests on five chlorides and bromides, the gap in r²SCAN with a U was up to 1.5 eV too narrow."], "caution": "Some of these results are doubtful; see the notes after them.", "values": {"magnetic_order": "antiferromagnetic", "kind_of_order_is_decided_in_this_method": true, "net_moment_μB_per_formula_unit": 0.0, "site_moments_μB": {"V": [2.48, -2.48]}, "list_of_orders": [{"order": "the ground state's order (spins opposed in 3/4 of the V–V pairs at 3.64 Å, all at 5.76 Å and none at 6.25 Å)", "energy_meV_per_magnetic_atom": -17.2}, {"order": "spins opposed in 3/4 of the V–V pairs at 3.64 Å, none at 5.76 Å and none at 6.25 Å", "energy_meV_per_magnetic_atom": -17.1}, {"order": "spins opposed in 3/4 of the V–V pairs at 3.64 Å, all at 5.76 Å and all at 6.25 Å", "energy_meV_per_magnetic_atom": -16.9}, {"order": "spins opposed in 3/4 of the V–V pairs at 3.64 Å, none at 5.76 Å and all at 6.25 Å", "energy_meV_per_magnetic_atom": -16.8}, {"order": "parallel spins", "energy_meV_per_magnetic_atom": 0}]}, "structure": {"cell": {"a": 13.212, "b": 3.586, "c": 8.519, "beta": 104.42}, "sites": [["Mg", "2a", 0, 0, 0], ["V", "4i", 0.3331, 0, 0.666], ["Cl", "4i", 0.0319, 0, 0.3017], ["Cl", "4i", 0.3019, 0, 0.3652], ["Cl", "4i", 0.3654, 0, 0.9676]], "relaxed_in": "r²SCAN+U+rVV10 (U = 1 eV on V)", "starting_structure": "a calculated one from the Alexandria database"}, "ground_state": {"method": "r²SCAN+U+rVV10", "program": "dft", "energy_above_hull_meV_per_atom": 0}, "notes_on_the_results": {"notes": ["By their coarse meshes of k-points, the list's energies can be several meV off.", "Spins are opposed in 3/4 of the V–V pairs at 3.59 Å. The spins form (1 1 −1) layers 1.1 to 2.2 Å apart, two up and two down.", "This is the lowest state found from 18 collinear starts. The list's distances and energies, per V, are from rougher runs with fewer k-points, on the structure relaxed from parallel spins. With the two compared states relaxed and with the full k-points, this state lies 23 meV per V below parallel spins. The list leaves out further states, from −10.5 up.", "In its magnetic order, a distortion strains the crystal by up to 0.4% and shifts atoms by up to 0.02 Å, which is averaged out in the structure that is given."]}}